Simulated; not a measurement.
{"formula": "GaAl3N4", "space_group": "P-43m", "property": "point defect", "of": {"defect": "N on Ga's site"}, "method": {"name": "DD-RSH-CAM supercell at one k-point, with the atoms held where r²SCAN left them after a search in PBEsol, and corrected for its size", "program": "VASP 6.6.1, with our DFT code for the band gap and the permittivities, and pydefect 0.10.1 for the correction", "known_error": "This sort of defect wasn't checked systematically, but donors' levels deeper than 0.1 eV were 0.4 eV from measured ones on average, and anion vacancies' 0.2 eV."}, "notes": ["Only the nearest neighbours are listed, so longer bonds may be left out.", "The remaining notes are on the crystal's structure and ground state.", "The gap in r²SCAN is typically 20 to 30% too narrow, by our tests."], "caution": "Some of these results are doubtful; see the notes after them.", "structure": {"cell": {"a": 4.401}, "sites": [["Ga", "1a", 0, 0, 0], ["Al", "3c", 0, 0.5, 0.5], ["N", "4e", 0.2555, 0.2555, 0.2555]], "relaxed_in": "r²SCAN", "starting_structure": "a calculated one from the Open Quantum Materials Database"}, "values": {"host_band_gap_eV": 5.49, "stable_charges": null, "transition_levels": [{"charges": "+2/+1", "above_valence_band_eV": 1.83, "below_conduction_band_eV": 3.66}, {"charges": "+1/0", "above_valence_band_eV": 2.75, "below_conduction_band_eV": 2.74}, {"charges": "0/-1", "above_valence_band_eV": 3.41, "below_conduction_band_eV": 2.08}, {"charges": "-1/-2", "above_valence_band_eV": 5.01, "below_conduction_band_eV": 0.48}]}, "ground_state": {"method": "r²SCAN", "program": "our DFT code", "energy_above_hull_meV_per_atom": 20, "magnetic_order": "none"}, "notes_on_the_results": {"notes": ["Charges from +2 to −2 were calculated, in a supercell of 72 atoms whose images lie 9.8 Å apart. There, at one mean-value k-point, away from Γ, VASP relaxed 16 defect structures with PBEsol, and then, with r²SCAN, the best at each charge that the defect held. A relaxation stops, often at its first step in the second functional, once it is predicted to gain under 4 meV more in the first or 8 meV in the second, and that gain is counted. One that runs out of steps may have up to 50 meV left. The size correction (after Kumagai and Oba) uses a static permittivity of 8.4.", "VASP then ran DD-RSH-CAM on five of the defect's structures and on the perfect cell, with the atoms held. Those are the states that were stable in r²SCAN or might become so, and the hybrid hasn't tested any other charge. The valence-band top is the perfect cell's highest level, moved by r²SCAN's step from its k-point to the true top, and the gap of 5.5 eV is DD-RSH-CAM's by our DFT code. DD-RSH-CAM's share of exact exchange falls from 100% at short range to 22% at long range, which is the inverse of the crystal's electronic permittivity, and is half way between at 0.3 Å.", "The study in r²SCAN has these doubts. A separate search, for the crystal's doping limits, found this defect lower, with a formation energy at the valence-band top of 20.56 eV at a charge of −3. So which charges are stable isn't settled, nor is any level or energy that this undercuts. The hybrid ran only on its structures, so a level beside a charge of −3 isn't settled here either.", "As the Fermi level rises through the gap, the defect's charge seems to go from +2 to +1, then 0, then −1, then −2. (+2/+1) lies 1.83 eV above the valence-band top and 3.66 eV below the conduction-band bottom. (+1/0) lies 2.75 eV above the valence-band top and 2.74 eV below the conduction-band bottom. (0/−1) lies 3.41 eV above the valence-band top and 2.08 eV below the conduction-band bottom. (−1/−2) lies 5.01 eV above the valence-band top and 0.48 eV below the conduction-band bottom.", "Counting from the valence-band top, the study from r²SCAN's energies, in HSE06's gap of 4.6 eV, has (+2/+1) at 1.25 eV; (+1/0) at 2.21 eV; (0/−1) at 2.87 eV; (−1/−2) at 4.28 eV. That puts (+2/+1) 3.38 eV, (+1/0) 2.42 eV, (0/−1) 1.76 eV and (−1/−2) 0.35 eV below HSE06's conduction-band bottom.", "At a charge of +2, it has 4 N at 1.56 Å, where Ga had 4 N at 1.95 Å. At a charge of +1, with one unpaired electron and 88% of the atoms' spin on two N, it has 3 N at 1.51 Å, where Ga had 4 N at 1.95 Å (of which 1 N is now 2.39 Å away), and lies 0.3 Å off the site. At a charge of 0, it has 3 N at 1.56 Å, where Ga had 4 N at 1.95 Å (of which 1 N is now 3.01 Å away), and lies 0.9 Å off the site. At a charge of −1, with one unpaired electron and 67% of the atoms' spin on one N, it has 2 N at 1.50 Å, where Ga had 4 N at 1.95 Å (of which 2 N are now 2.41 to 3.07 Å away), and lies 1.0 Å off the site. At a charge of −2, it has 2 N at 1.63 to 1.80 Å, where Ga had 4 N at 1.95 Å (of which 2 N are now 2.37 to 2.93 Å away), and lies 0.8 Å off the site.", "At a charge of −1, DD-RSH-CAM leaves a force of 0.8 eV/Å, net of any in the perfect cell, on an atom, so that state might gain up to some tenths of an eV by relaxing.", "The remaining notes are on the crystal's structure and ground state.", "Another structure of this formula, one from Alexandria in space group Pmn2_1, lies 18 meV per atom below the crystal."]}, "run_times": {"this_property": ["Our DFT code, r²SCAN DFPT permittivity and Born charges with their ground state (8 atoms, 5×5×5 k-mesh, further k-points of its own for the field's response): 10 s on 4 vCPUs (AMD EPYC).", "Our DFT code, RPA@r²SCAN dielectric matrix at one q-point with its ground state (8 atoms, 4 k-points, 765 empty bands, 150 eV screening cutoff): 6 s on 4 vCPUs (AMD EPYC).", "Our DFT code, DD-RSH-CAM single point (8 atoms, 54 k-points): 8 s on 16 vCPUs (AMD EPYC).", "Our DFT code, DD-RSH-CAM's screened stand-in single point with band energies (8 atoms, 54 k-points, bands at 1 k-point): 11 s on 16 vCPUs (AMD EPYC).", "Our DFT code, r²SCAN single point (8 atoms, 5×5×5 k-mesh): 5 s on 4 vCPUs (AMD EPYC).", "Our DFT code, HSE06 single point with band energies (8 atoms, 54 k-points, bands at 1 k-point): 8 s on 16 vCPUs (AMD EPYC).", "Our DFT code, r²SCAN single point with band energies (8 atoms, 256 k-points, bands at 4 k-points): 6 s on 4 vCPUs (AMD EPYC).", "Our DFT code, r²SCAN DFPT Γ-point phonons, permittivity and Born charges with their ground state (8 atoms, 5×5×5 k-mesh, further k-points of its own for the field's response): 20 s on 4 vCPUs (AMD EPYC).", "pydefect, finite-size charge corrections, 20 runs: 2 to 4 s each on 4 vCPUs, summing to 59 s.", "Its runs, timed or not, include those on the perfect crystal, and the semilocal search for the defect's structures."]}}